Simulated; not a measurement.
{"material": "amorphous SiO₂/largely crystalline HfO₂ with an oxide layer of 50% Sr and 50% Zr, at 10.9×10¹⁴ cations/cm²", "family": "thinner and thicker dipole layers between amorphous silica and largely crystalline hafnia", "design": {"dopant": "Zr", "codopant": "Sr", "share": 50, "cations": 12}, "added_cations_1e14_per_cm2": {"Sr": 5.44, "Zr": 5.44}, "method": "Learned potentials made this structure. NEP89 quenched the two films, and PET-MAD relaxed them, and then, with every mass set to 25 u, melted the middle of the stack at 5000 K, held it at 3200 K for 4.5 ps, cooled it to 1400 K in 9 ps and then to 100 K, and relaxed it. r²SCAN at 500 eV (PAW, Γ point, dipole correction) then relaxed it for up to 12 steps, towards 0.12 eV/Å. Atoms tagged 0 stayed where the potentials put them, and those tagged 2 moved as one body. The undoped stacks' and crystalline oxides' values were calculated beforehand in the DFT code, with the same PAW files. A threshold shift is the vacuum step of a blank, which is the same stack with a layer of HfO₂, less this stack's. The blank's layer has as many cations as this one. What HSE06 adds to the blank is taken from a blank with eight. No cell was tested for whether bonds still join the silica to the hafnia.", "check_against_measurements": "At this dose the method failed its check. With La, Al and Y, mean shifts from the blank were 0.37 V off, where predicting no shift gives 0.29, though the three came out in the measured order. From the stack with no layer, which wasn't the check's zero, they were 0.20 V off. The measured values were interpolated or scaled from other doses, and the other elements and quantities are unchecked at this one. Measured with Sr alone, in other stacks: the most negative of five caps of unknown dose (Kirsch et al., Applied Physics Letters, 2008), whose shifts were 0.25 to 0.6 V in size (Sivasubramani et al., VLSI Symposium 2007). No measured shift was compared for Zr.", "limits": "There is no silicon channel, gate metal or fixed charge, and the layer was put at the interface by hand. The potentials have no explicit long-range electrostatics. PET-MAD's energies favour large dipoles more than r²SCAN's do, so it probably exaggerates differences between layers. The slab's free faces can set its gap. The melt's height is fixed by an assumed volume for each oxide, which the added thickness mostly repeats.", "note": "This is one small glass. Its step scatters from glass to glass by 0.6 to 1.2 V, depending on the layer, so only the mean of many is a prediction. A state's shares are as the DFT code divides it among the atoms, and another division would give other shares.", "zero_of_the_shifts": "The blank only adds HfO₂ to HfO₂, which should shift nothing, yet its vacuum step lies 0.41 ± 0.05 V from that of the stack with no layer, for an unknown cause. So the zero of these shifts is unsure by about that much, and those from the blank were mostly more negative than the measured ones.", "threshold_shift_of_all_cells_V": {"mean": -0.906, "standard_error": 0.074, "cells": 127, "mean_from_the_stack_with_no_layer": -0.501}, "r2SCAN": {"vacuum_step_hafnia_less_silica_eV": -0.393, "slab_gap_eV": 4.186, "highest_filled_state_shares": {"O": 0.95, "Si": 0.0, "Hf": 0.04, "Zr": 0.0, "Sr": 0.0}, "lowest_empty_state_shares": {"O": 0.5, "Si": 0.05, "Hf": 0.03, "Zr": 0.26, "Sr": 0.16}, "threshold_shift_V": -0.619, "largest_force_left_eV_per_angstrom": 0.11, "dopants": {"Sr": {"effective_coordination_number": 6.05, "oxygen_bond_angstrom": 2.558, "share_of_its_oxygens_on_Si": 0.39, "share_of_its_oxygens_on_Hf": 0.55}, "Zr": {"effective_coordination_number": 5.64, "oxygen_bond_angstrom": 2.105, "share_of_its_oxygens_on_Si": 0.22, "share_of_its_oxygens_on_Hf": 0.59}}, "Si_O_Si_bridges": 43, "oxygens_on_one_Si": 10, "O_O_bonds": 0}, "structure_from_the_learned_potentials": {"cell_angstrom": [10.5, 10.5, 30.0], "elements": "O O Si O O O O O O Si Si O Si Si Si O O O Si O O O Si O O O Si Si O O Si O O O Si O Si O O Si O O O O O Si O Si O Si Si O O Si Si Si O O O O O Si O O O O Si Si O O O O Hf O O Hf Hf O O Hf O O O Hf O O O O O O O O O Hf O O O Hf Hf O O Hf O Hf O O Hf O Hf O Hf O O O Hf O Hf Hf O O O O O Hf Hf O Hf Hf Hf Hf O O O O O O Hf O O O O Hf O O Zr Sr O O Zr Sr O O Zr O Zr Sr Zr O O Zr O O O O O O O Sr O O O O Sr Sr", "tags": "011110111000001011111011111000010110111000100010011000110110111011010101211221211111222112112222112221111222212121111222221121121111112211222222111111111111111111111111111111", "positions_angstrom": [[4.499, 5.243, 7.877], [3.966, 4.335, 10.242], [6.618, 6.169, 11.413], [0.468, 9.197, 13.363], [0.902, 8.646, 16.189], [5.368, 9.921, 7.707], [8.224, 6.151, 11.086], [10.116, 0.021, 9.977], [10.459, 5.497, 10.197], [0.792, 3.009, 8.528], [7.914, 2.068, 6.253], [8.447, 5.785, 8.387], [2.76, 0.124, 5.513], [0.438, 2.083, 5.743], [9.132, 6.319, 9.748], [2.792, 8.955, 5.1], [2.682, 6.88, 16.448], [9.519, 7.897, 9.581], [0.353, 5.1, 11.73], [6.372, 7.726, 11.822], [8.962, 9.141, 11.907], [0.823, 3.657, 5.358], [3.387, 8.374, 10.701], [5.971, 1.158, 9.717], [7.616, 9.738, 9.86], [8.239, 1.513, 11.091], [2.811, 3.427, 10.904], [3.788, 9.513, 7.9], [1.086, 4.467, 7.809], [6.609, 2.054, 5.248], [2.963, 7.455, 5.93], [1.9, 8.3, 11.4], [4.731, 3.863, 5.623], [8.311, 6.656, 16.202], [4.501, 5.61, 9.462], [4.02, 1.155, 5.094], [2.326, 8.181, 15.534], [0.308, 6.534, 12.605], [4.199, 8.984, 12.014], [8.201, 5.135, 6.93], [9.337, 1.757, 5.5], [6.716, 5.608, 6.361], [2.003, 2.78, 9.616], [8.079, 3.522, 6.957], [2.84, 0.066, 7.132], [6.01, 0.874, 8.123], [6.014, 5.858, 9.946], [5.057, 2.26, 5.781], [9.622, 5.495, 6.159], [9.826, 1.524, 10.604], [7.022, 0.474, 10.747], [3.342, 8.028, 7.407], [1.396, 0.926, 5.053], [5.08, 5.308, 6.348], [9.331, 9.559, 13.439], [1.224, 7.855, 12.814], [7.493, 1.018, 7.444], [3.464, 2.456, 11.996], [6.324, 5.193, 12.631], [1.676, 6.366, 5.947], [3.721, 6.94, 10.047], [5.752, 8.962, 12.649], [9.978, 2.686, 9.463], [4.261, 6.503, 5.55], [3.455, 9.491, 9.521], [2.272, 7.578, 14.007], [0.707, 5.04, 6.297], [9.114, 9.277, 10.301], [0.707, 1.94, 7.325], [1.837, 4.498, 11.706], [5.08, 1.998, 7.394], [8.583, 8.545, 14.422], [9.037, 4.763, 23.408], [5.486, 10.279, 21.213], [9.006, 4.195, 17.573], [3.786, 2.176, 24.514], [7.286, 2.177, 24.516], [10.464, 10.418, 19.009], [5.535, 6.125, 24.889], [10.451, 10.274, 16.994], [2.033, 10.365, 21.163], [5.512, 7.625, 21.02], [8.975, 7.608, 21.108], [8.93, 9.003, 19.576], [0.282, 8.899, 23.132], [9.038, 3.32, 24.938], [3.785, 8.898, 23.129], [1.994, 4.154, 17.472], [2.045, 7.528, 20.902], [3.789, 6.177, 22.93], [5.364, 4.391, 17.57], [10.467, 7.735, 19.062], [7.28, 8.897, 23.131], [9.03, 10.011, 23.416], [7.283, 6.178, 22.93], [9.031, 0.877, 24.888], [4.053, 0.03, 18.994], [0.257, 6.536, 20.825], [5.533, 10.015, 23.418], [7.29, 3.648, 23.122], [2.034, 3.318, 24.932], [0.315, 1.156, 20.744], [7.226, 2.635, 19.193], [5.504, 3.787, 19.625], [8.984, 5.062, 21.25], [0.286, 6.179, 22.929], [5.538, 4.765, 23.407], [5.534, 0.88, 24.895], [0.282, 7.422, 24.518], [9.087, 10.264, 21.245], [3.784, 7.423, 24.518], [5.822, 6.817, 16.624], [9.03, 8.566, 24.943], [5.534, 2.305, 21.081], [9.078, 3.834, 19.56], [4.934, 1.642, 15.894], [7.253, 6.482, 20.824], [0.284, 2.175, 24.512], [2.033, 6.123, 24.885], [3.788, 3.647, 23.12], [2.034, 0.876, 24.885], [0.282, 0.928, 22.929], [7.251, 5.166, 19.279], [7.288, 1.252, 20.84], [7.28, 7.422, 24.52], [2.072, 5.029, 21.298], [2.022, 3.816, 19.596], [2.033, 10.01, 23.413], [4.003, 0.29, 16.845], [3.764, 6.535, 20.893], [3.781, 2.671, 19.307], [9.075, 2.294, 20.964], [0.301, 5.121, 19.412], [7.307, 10.448, 19.32], [3.791, 0.928, 22.931], [2.033, 8.566, 24.941], [3.753, 1.186, 20.777], [1.387, 1.882, 14.563], [7.281, 0.928, 22.932], [0.286, 3.648, 23.118], [5.531, 8.569, 24.947], [2.037, 4.762, 23.407], [9.034, 6.125, 24.887], [5.536, 3.322, 24.933], [7.275, 5.062, 16.95], [0.151, 6.098, 17.108], [7.173, 4.029, 15.289], [10.437, 3.903, 15.218], [10.184, 2.439, 13.787], [5.323, 3.314, 13.893], [9.18, 0.603, 13.866], [6.322, 10.436, 12.115], [0.946, 2.726, 16.556], [7.27, 7.863, 19.186], [7.111, 8.384, 15.992], [2.059, 9.018, 19.12], [5.631, 9.118, 19.459], [1.897, 0.807, 17.09], [3.73, 5.21, 19.361], [4.195, 6.113, 17.532], [0.341, 2.596, 19.089], [8.622, 9.435, 17.145], [5.786, 9.641, 17.156], [4.13, 7.667, 18.879], [3.332, 9.43, 15.532], [0.312, 1.693, 11.88], [1.987, 2.333, 21.03], [2.389, 0.509, 12.79], [9.834, 4.139, 12.529], [5.936, 8.819, 14.232], [5.534, 5.051, 21.258], [9.745, 1.51, 16.456], [7.293, 1.379, 17.042], [8.498, 5.743, 13.872]]}, "structure_after_r2SCAN": {"cell_angstrom": [10.5, 10.5, 30.0], "elements": "O O Si O O O O O O Si Si O Si Si Si O O O Si O O O Si O O O Si Si O O Si O O O Si O Si O O Si O O O O O Si O Si O Si Si O O Si Si Si O O O O O Si O O O O Si Si O O O O Hf O O Hf Hf O O Hf O O O Hf O O O O O O O O O Hf O O O Hf Hf O O Hf O Hf O O Hf O Hf O Hf O O O Hf O Hf Hf O O O O O Hf Hf O Hf Hf Hf Hf O O O O O O Hf O O O O Hf O O Zr Sr O O Zr Sr O O Zr O Zr Sr Zr O O Zr O O O O O O O Sr O O O O Sr Sr", "tags": "011110111000001011111011111000010110111000100010011000110110111011010101211221211111222112112222112221111222212121111222221121121111112211222222111111111111111111111111111111", "positions_angstrom": [[4.499, 5.243, 7.877], [4.019, 4.296, 10.236], [6.658, 6.202, 11.304], [0.436, 9.075, 13.134], [0.886, 8.682, 15.816], [5.368, 9.921, 7.707], [8.276, 6.233, 11.035], [10.084, 0.046, 9.769], [10.486, 5.477, 10.1], [0.792, 3.009, 8.528], [7.914, 2.068, 6.253], [8.447, 5.785, 8.387], [2.76, 0.124, 5.513], [0.438, 2.083, 5.743], [9.181, 6.345, 9.693], [2.792, 8.955, 5.1], [2.658, 6.958, 16.171], [9.557, 7.907, 9.417], [0.351, 4.984, 11.611], [6.313, 7.755, 11.598], [8.936, 9.148, 11.684], [0.823, 3.657, 5.358], [3.372, 8.322, 10.618], [5.946, 1.181, 9.703], [7.585, 9.747, 9.694], [8.232, 1.465, 11.018], [2.847, 3.364, 10.832], [3.788, 9.513, 7.9], [1.086, 4.467, 7.809], [6.609, 2.054, 5.248], [2.963, 7.455, 5.93], [1.843, 8.177, 11.167], [4.731, 3.863, 5.623], [8.311, 6.582, 15.947], [4.553, 5.567, 9.451], [4.02, 1.155, 5.094], [2.319, 8.203, 15.198], [0.292, 6.413, 12.486], [4.127, 8.942, 11.948], [8.201, 5.135, 6.93], [9.337, 1.757, 5.5], [6.716, 5.608, 6.361], [2.044, 2.733, 9.544], [8.079, 3.522, 6.957], [2.84, 0.066, 7.132], [6.01, 0.874, 8.123], [6.087, 5.785, 9.856], [5.057, 2.26, 5.781], [9.622, 5.495, 6.159], [9.815, 1.487, 10.533], [7.016, 0.438, 10.667], [3.342, 8.028, 7.407], [1.396, 0.926, 5.053], [5.08, 5.308, 6.348], [9.303, 9.417, 13.239], [1.197, 7.748, 12.59], [7.493, 1.018, 7.444], [3.495, 2.374, 11.898], [6.354, 5.248, 12.531], [1.676, 6.366, 5.947], [3.793, 6.907, 9.997], [5.701, 8.93, 12.508], [9.988, 2.717, 9.467], [4.261, 6.503, 5.55], [3.452, 9.491, 9.499], [2.304, 7.497, 13.723], [0.707, 5.04, 6.297], [9.102, 9.293, 10.091], [0.707, 1.94, 7.325], [1.844, 4.415, 11.607], [5.08, 1.998, 7.394], [8.532, 8.319, 14.103], [9.045, 4.817, 22.96], [5.49, 10.316, 20.774], [9.06, 4.189, 17.183], [3.794, 2.23, 24.065], [7.294, 2.231, 24.067], [10.451, 10.448, 18.545], [5.542, 6.18, 24.44], [10.437, 10.347, 16.526], [2.031, 10.392, 20.704], [5.548, 7.675, 20.6], [8.964, 7.658, 20.658], [8.929, 9.031, 19.114], [0.29, 8.954, 22.684], [9.046, 3.375, 24.489], [3.793, 8.953, 22.681], [2.158, 4.269, 17.085], [2.056, 7.562, 20.45], [3.797, 6.231, 22.482], [5.351, 4.309, 17.166], [10.47, 7.75, 18.634], [7.288, 8.952, 22.682], [9.038, 10.066, 22.967], [7.291, 6.233, 22.482], [9.039, 0.931, 24.44], [4.037, 0.028, 18.588], [0.263, 6.581, 20.388], [5.541, 10.07, 22.97], [7.298, 3.703, 22.674], [2.042, 3.373, 24.483], [0.342, 1.169, 20.291], [7.246, 2.643, 18.754], [5.524, 3.782, 19.234], [8.994, 5.115, 20.805], [0.294, 6.234, 22.48], [5.546, 4.819, 22.958], [5.542, 0.934, 24.446], [0.29, 7.476, 24.07], [9.096, 10.306, 20.789], [3.792, 7.477, 24.07], [5.798, 6.709, 16.244], [9.037, 8.621, 24.494], [5.56, 2.324, 20.662], [9.105, 3.87, 19.143], [4.925, 1.623, 15.511], [7.264, 6.517, 20.38], [0.292, 2.23, 24.064], [2.041, 6.178, 24.436], [3.796, 3.702, 22.672], [2.042, 0.931, 24.437], [0.289, 0.982, 22.481], [7.267, 5.16, 18.85], [7.316, 1.266, 20.392], [7.288, 7.477, 24.071], [2.091, 5.087, 20.871], [2.074, 3.859, 19.226], [2.041, 10.065, 22.965], [3.992, 0.288, 16.47], [3.791, 6.591, 20.46], [3.795, 2.67, 18.901], [9.123, 2.322, 20.487], [0.337, 5.135, 18.999], [7.301, 10.455, 18.885], [3.799, 0.982, 22.483], [2.041, 8.62, 24.493], [3.763, 1.198, 20.351], [1.389, 1.856, 14.364], [7.289, 0.983, 22.484], [0.294, 3.703, 22.67], [5.539, 8.624, 24.499], [2.045, 4.817, 22.958], [9.042, 6.18, 24.438], [5.544, 3.377, 24.485], [7.27, 4.977, 16.616], [0.16, 6.133, 16.711], [7.28, 3.82, 15.002], [10.572, 3.962, 14.965], [10.141, 2.355, 13.73], [5.316, 3.289, 13.628], [9.172, 0.413, 13.804], [6.294, 10.393, 12.006], [0.996, 2.801, 16.362], [7.274, 7.869, 18.694], [7.108, 8.293, 15.737], [2.051, 9.018, 18.651], [5.626, 9.128, 19.026], [1.901, 0.809, 16.752], [3.787, 5.193, 19.0], [4.151, 6.025, 17.147], [0.432, 2.622, 18.576], [8.636, 9.462, 16.739], [5.735, 9.608, 16.8], [4.14, 7.636, 18.474], [3.284, 9.484, 15.111], [0.28, 1.558, 11.817], [1.982, 2.371, 20.618], [2.391, 0.444, 12.697], [9.814, 4.005, 12.342], [5.905, 8.762, 14.07], [5.57, 5.097, 20.827], [9.748, 1.614, 16.015], [7.292, 1.393, 16.572], [8.552, 5.657, 13.665]]}, "run_times": ["melt and quench of 2 cells with the learned potential PET-MAD, 64 runs (174 atoms): 2,868 to 5,263 s each on 4 vCPUs (AMD EPYC, Intel Xeon).", "r²SCAN relaxation, 127 runs (174 atoms): 126 to 1,047 s each on 16 vCPUs (AMD EPYC, Intel Xeon).", "HSE06 single point, 4 runs (174 atoms): 421 to 773 s each on 16 vCPUs (AMD EPYC)."]}